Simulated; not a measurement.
{"title": "HCl splitting its H–Cl bond, from starts over Al and NH, on AlN(10-10), with one OH on each top Al and one H on each top N", "sort": "an etchant's dissociation", "process": "chemical etching, by neutral molecules or atoms in a vacuum, with no ions, light or solvent", "equation": "*NH + HCl(g) → Cl (held as an anion, with a Bader charge of -0.7, near the surface but with no covalent bond to it) + *NH–H", "notation": "A star marks an atom that is bound to the rest of the solid, a dot a dangling bond, and (g) one molecule or atom in the gas.", "surface": "AlN(10-10), with one OH on each top Al and one H on each top N.", "molecules": ["HCl, hydrogen chloride"], "series": [{"series": "A molecule parts over two of the surface's atoms (the proton's relay: none; the surface: AlN(10-10), with one OH on each top Al and one H on each top N; the atoms to which its halves are drawn: Al and NH)", "what_changes": "the etchant", "here": "HCl"}, {"series": "A molecule parts over two of the surface's atoms (the etchant: HCl; the surface: AlN(10-10), with one OH on each top Al and one H on each top N; the atoms to which its halves are drawn: Al and NH)", "what_changes": "the proton's relay", "here": "none"}, {"series": "A molecule parts over two of the surface's atoms (the etchant: HCl; the proton's relay: none; the atoms to which its halves are drawn: a cation and NH)", "what_changes": "the surface and its site", "here": "AlN(10-10), with one OH on each top Al and one H on each top N; Al and NH"}], "method": {"slab": "The slab was cut from the bulk crystal, with 4 bilayers and the same ending on its back. That and the lowest 2 bilayers are held. The best arrangements from annealing with the learned potential PET-MAD-S were at most 0.01 eV lower in DFT. For this record DFT relaxed all but the 66 held atoms of the slab's 132 (Al₄₈N₄₈H₂₄O₁₂), in a periodic cell of 10.56 by 9.95 Å at 118° (0.93 nm²) that is 27.5 Å high. The cell's sides and the held atoms' places were set beforehand, with our DFT code, another plane-wave PAW code.", "dft": "Plane-wave PAW DFT in VASP 6.6.1, with a cutoff of 500 eV, the Γ point alone, Gaussian smearing of 0.01 eV and a dipole correction. Each gas is one molecule in a box, at the same cutoff. The PAW datasets are VASP's Al, Cl_h, H_GW, N_GW_new and O_GW_new, whose projectors are applied in real space on slabs. Structures were converged on r²SCAN+rVV10's own forces, to 0.03 eV/Å unless a doubt says otherwise, by our optimiser, in which a learned potential only chooses the next point. Each energy is then a single point from a fresh start, with its total moment held at a whole number. Where a closed shell on a slab had orbitals that polarise easily, or a narrow gap, a start with opposed moments was tried too, and a triplet if that won, if the gap was narrow or, in r²SCAN+rVV10, if one atom had filled and empty levels close together. A molecule with a small gap was tried at other total moments. Other methods began from r²SCAN+rVV10's moments, and on a slab kept an open shell's total. The lowest state is given, and that search can miss a lower one. The values in HSE06-D3(BJ), rev-vdW-DF2 and RPBE are such single points on r²SCAN+rVV10's structures, and not those methods' own minima or saddles. RPBE has no dispersion term, so can put a state that dispersion binds, as it does a large adsorbed molecule, far too high. Short launches in RPBE start each run, seed its spins, and print the charges of r²SCAN+rVV10's orbitals, which they then hold still. Their energies and forces, of which VASP can warn, aren't used. HSE06's exact exchange is on VASP's coarser grid (PRECFOCK = Fast), which by an estimate puts about 1% of such cases off by 0.02 to 0.05 eV, or over 10% of a small value.", "search": "Paths were searched with the potential PET-MAD (PET-MAD-S 1.6, learned from r²SCAN without spin), with D3(BJ) added. From 6 choices of reacting atoms it relaxed 240 poses with the bonds half made, tried to climb from 7 of them to saddles, and drove the bonds from 78 other starts, and found 0 paths. The choices were of these sorts: over two bonded atoms; over two atoms that aren't bonded. A path, or another reaction altogether, may exist. Beside those counts, a second search from 27 new starts, with another learned potential, offered DFT no further path.", "zero_point_terms": "They are harmonic, from the vibrations of 14 atoms at and around the reacting bonds, with all the others held. DFT's are from central differences of 0.03 Å, which soften the turning of an X–H, so that a free H₂'s or HF's reads up to about 200i cm⁻¹. "}, "known_errors": ["This sort of step hasn't been checked against measurements. Where 17 saddles from the same search were set against experiments, mostly for small molecules on silicon and metals, r²SCAN+rVV10's energy from the gas was off by 0.38 eV on average (70% of their mean size), and too low in 16. These checks, and any counts of repeated searches, are from calculations in our DFT code, another code. The quickest 26 of 28 steps that were searched afresh in both codes had the same sort of outcome, though in one a search found only a part of the path. Their r²SCAN+rVV10 barriers and other energies differed by a mean 0.018 eV (under 2%), and by at most 0.05 eV but for two reaction energies (0.13 and 0.28 eV), whose searches probably found different products. The other 2 weren't compared.", "In a random 44 steps with a whole barrier, a harder search from another seed moved that by a mean 0.04 eV (3%), and lowered no highest saddle by over 0.05 eV, but in two it found only a barrier 0.3 or 0.5 eV (5 or 48%) higher. Of eight with a partial or stray path, it lowered one by 1.05 eV (75% of those barriers' mean). Of 11 with no barrier, it gave a saddle in one. ", "Energies are electronic ones, extrapolated to no smearing, with no zero-point, thermal or entropy terms and no spin–orbit coupling. They hold for this slab and coverage, and the slab's size wasn't varied for this case."], "doubts": ["Some of these results are doubtful; see the notes after them."], "reacting_bonds": {"mechanism_searched": "The molecule's Cl is drawn towards Al, but may end elsewhere. Its H goes to NH.", "where_the_product's_search_began": "over two atoms that aren't bonded", "bonds_to_form": ["N93–H134"], "bonds_to_break": ["Cl133–H134"], "pairs_that_the_search_drew_together": ["Al85–Cl133"]}, "outcome": "No path for this step was found, so the barrier is unknown. The search ended thus: “The search with the potential found no path.” The product is the lowest that a separate search with the potential found, relaxed by DFT.", "values": [{"quantity": "barrier", "definition": "No path was found.", "eV": null}, {"quantity": "reaction energy, with further reactions", "definition": "The energy of the surface after the step less that of the reactants apart. It's negative where the step releases energy. It isn't that of the equation as written, since other bonds have changed too (in the surface after the step, N93–H111 parted).", "eV": {"r²SCAN+rVV10": -0.82, "HSE06-D3(BJ)": -0.83, "rev-vdW-DF2": -0.72, "RPBE": -0.15}, "agreement": "The slab's 3 methods with dispersion agree on the sign, and span 0.11 eV, or 13% of r²SCAN+rVV10's value. RPBE, without dispersion, has the same sign as r²SCAN+rVV10.", "zero_point_term_to_add_eV": {"r²SCAN+rVV10": 0.11}}], "states": {"about": "All of these are r²SCAN+rVV10's, unless a key names another method. An atom's number is its place in the cell, and a bonded neighbour is any atom within about 1.3 times the sum of the covalent radii, which at a saddle can be a mere contact. Energies count from the surface before the step, with any arriving gas far away. Stiff vibrations are the harmonic ones above 1300 cm⁻¹, of the atoms around the reacting bonds alone. A slab's gap and edges are those of the whole thin slab at its k-points, surface states and underside included, so they aren't the material's own. Where a molecule has no bound empty level, its LUMO is a state of its box. The dipole is the whole cell's, and is positive where its positive end is on top. Bader's charges are from VASP's smooth valence density, in basins that critic2 found, and in tests lay up to 0.23 e from those of our DFT code (about 6% of Si's, and 10% of H's). ", "in_order": [{"state": "the surface before the step", "is": "a minimum", "stiff_vibrations_per_cm": [3336, 3339, 3754], "bonded_neighbours_Å": {"Al85": "O97 1.74, N79 1.89, N81 1.89, N91 1.90", "N93": "H111 1.03, Al78 1.88, Al76 1.88, Al87 1.90"}, "bader_charges_e": {"Al85": 2.43, "N93": -2.08}, "gap_eV": {"r²SCAN+rVV10": 5.09, "HSE06-D3(BJ)": 5.85}, "band_edges_from_the_vacuum_eV": {"r²SCAN+rVV10": {"highest_filled": -6.95, "lowest_empty": -1.85}, "HSE06-D3(BJ)": {"highest_filled": -7.55, "lowest_empty": -1.69}}, "dipole_e_Å": -0.01}, {"state": "the arriving gas", "is": "a molecule of HCl", "lengths_Å": {"Cl133–H134": 1.28}, "stiff_vibrations_per_cm": [2979], "bonded_neighbours_Å": {"Cl133": "H134 1.28", "H134": "Cl133 1.28"}, "bader_charges_e": {"Cl133": -0.3, "H134": 0.3}, "homo_lumo_gap_eV": {"r²SCAN+rVV10": 7.79, "HSE06-D3(BJ)": 8.3}}, {"state": "the surface after the step", "is": "a minimum", "energy_eV": -0.82, "lengths_Å": {"N93–H134": 1.03, "Cl133–H134": 2.28, "Al85–Cl133": 4.18}, "stiff_vibrations_per_cm": [2207, 3210, 3324, 3783], "bonded_neighbours_Å": {"Al85": "O97 1.73, N79 1.89, N81 1.89, N91 1.89", "N93": "H134 1.03, Al78 1.87, Al76 1.88, Al87 1.90", "Cl133": "none", "H134": "N93 1.03"}, "bader_charges_e": {"Al85": 2.43, "N93": -2.11, "Cl133": -0.73, "H134": 0.47, "sum over the atoms from the gas": -0.26}, "gap_eV": {"r²SCAN+rVV10": 4.81, "HSE06-D3(BJ)": 5.59}, "band_edges_from_the_vacuum_eV": {"r²SCAN+rVV10": {"highest_filled": -7.31, "lowest_empty": -2.5}, "HSE06-D3(BJ)": {"highest_filled": -7.94, "lowest_empty": -2.36}}, "dipole_e_Å": -0.36, "other_bonds_since_the_reactants": "O103–H111 formed, and N93–H111 parted"}]}, "structures": {"about": "Positions in Å of the reacting groups and the atoms that hold them, with the vacuum along +z. The minima and saddles are r²SCAN+rVV10's. The slab is periodic in its plane, so two bonded atoms may be printed a cell apart.", "the surface before the step": "Al76 -1.96 10.26 16.23; Al78 0.78 11.72 16.23; N79 -3.24 6.06 16.24; N81 -0.50 7.52 16.24; Al85 -2.14 7.29 17.16; Al87 0.60 8.75 17.16; N91 -3.03 8.96 17.07; N93 -0.29 10.42 17.07; O97 -1.94 6.73 18.79; H111 -0.49 10.77 18.02", "the surface after the step": "Al76 -1.95 10.24 16.25; Al78 0.79 11.71 16.23; N79 -3.24 6.06 16.24; N81 -0.51 7.52 16.24; Al85 -2.14 7.28 17.17; Al87 0.61 8.74 17.15; N91 -3.03 8.96 17.07; N93 -0.27 10.41 17.07; O97 -2.06 6.67 18.78; H111 -1.47 12.02 19.37; Cl133 -1.72 10.36 19.97; H134 -0.48 10.59 18.07"}, "notes_on_the_results": {"doubts": ["By the surface after the step, N93–H111 parted too. The search didn't ask for that, and the energies include it."]}, "run_times": ["search for the step's paths with the learned potential PET-MAD and D3(BJ), 2 runs (134 atoms): 7,491 to 9,139 s each on 16 vCPUs (AMD EPYC, Intel Xeon).", "starts for a second search with the learned potential PET-MAD and D3(BJ), 2 runs (134 atoms): 173 to 345 s each on 8 vCPUs (AMD EPYC, Intel Xeon).", "searches for saddles and their ends with a learned potential, and not DFT, 2 runs (134 atoms): 113 to 141 s each on one shared H100.", "search for the lowest product with the learned potential PET-MAD and D3(BJ) (134 atoms): 668 s on 16 vCPUs (AMD EPYC).", "r²SCAN+rVV10 relaxation in VASP, with the learned potential PET-MAD choosing the steps, 2 runs (132 to 134 atoms): 277 to 570 s each on 32 vCPUs (AMD EPYC).", "r²SCAN+rVV10 single point in VASP, after a rough start in RPBE, 2 runs (132 to 134 atoms): 225 to 388 s each on 32 vCPUs (AMD EPYC).", "r²SCAN+rVV10 relaxation of a molecule in VASP, with the learned potential PET-MAD choosing the steps (2 atoms): 57 s on 8 vCPUs (AMD EPYC).", "r²SCAN+rVV10 single point of a molecule in VASP, after a rough start in RPBE (2 atoms): 91 s on 8 vCPUs (AMD EPYC).", "rev-vdW-DF2 single point of a molecule in VASP, after a rough start in RPBE (2 atoms): 48 s on 8 vCPUs (AMD EPYC).", "RPBE single point of a molecule in VASP, after a rough start in RPBE (2 atoms): 26 s on 8 vCPUs (AMD EPYC).", "HSE06-D3(BJ) single point of a molecule in VASP, after a rough start in RPBE (2 atoms): 37 s on 8 vCPUs (AMD EPYC).", "rev-vdW-DF2 single point in VASP, after a rough start in RPBE, 2 runs (132 to 134 atoms): 164 to 414 s each on 16 vCPUs (AMD EPYC, Intel Xeon).", "RPBE single point in VASP, after a rough start in RPBE, 2 runs (132 to 134 atoms): 127 to 150 s each on 16 vCPUs (AMD EPYC, Intel Xeon).", "HSE06-D3(BJ) single point in VASP, after a rough start in RPBE, 2 runs (132 to 134 atoms): 353 to 369 s each on 32 vCPUs (AMD EPYC).", "r²SCAN+rVV10 force constants by finite differences in VASP, 2 runs (132 to 134 atoms): 3,634 to 5,261 s each on 32 vCPUs (AMD EPYC).", "r²SCAN+rVV10 force constants by finite differences in VASP (2 atoms): 359 s on 8 vCPUs (AMD EPYC)."]}